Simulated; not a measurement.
{"property": "core-level binding energies and their shifts (XPS)", "surface": "hydroxylated anatase TiO₂(001), with 4.7 terminal OH per nm²", "species": "aniline (aniline), adsorbed whole. Its N is bonded to 1 Ti of the surface.", "structure_from": "r²SCAN+rVV10 in our DFT code relaxed it, after a search with a learned potential. It's the lowest structure found in which the adsorbate stays whole, and its reactions, which may lead lower, weren't searched for. In that functional it lies at -1.07 eV from the clean slab and the free adsorbate.", "series": ["Core levels after adsorption of ammonia and the primary amines, RNH2, on hydroxylated anatase TiO₂(001), with 4.7 terminal OH per nm², changing the group R", "Core levels after adsorption of substituted benzenes on hydroxylated anatase TiO₂(001), with 4.7 terminal OH per nm², changing the substituent", "Core levels after adsorption of aniline on hydroxylated crystalline oxides, changing the oxide", "Core levels after adsorption of aniline on anatase TiO₂(001), changing how the surface is ended"], "slab": "The slab was cut from the bulk crystal, with 4 trilayers, of which the lowest 2 are held. Split water has opened every third row of its Ti–O–Ti bridges, at places that were sought with the learned potential PET-MAD and ranked in r²SCAN+rVV10. Its back has the same ending, which is held too. Here its cell has 19 H, 78 O, 36 Ti, N and 6 C in all, on 1.28 nm², which makes 0.78 of the added species per nm². The spacing of the opened rows is this cell's, and the slab leaves out the real clean face's reconstruction. One OH in six gives no hydrogen bond.", "definition": "A binding energy is the energy that takes one electron out of that atom's core shell, with the other electrons relaxed and the nuclei held, as in the main line of an X-ray photoelectron spectrum (XPS). It counts from the clean face's vacuum level, with the substrate's own lines held where they are on the clean face, as spectra are aligned in practice. A measured spectrum counts from the sample's Fermi level, and so lies several eV lower, so it's the distances between the lines here, the substrate's included, that compare with one. A shift is this line less the other, so that a positive one is a higher binding energy. Its initial-state part is the change in the depth of the shell's Kohn–Sham level without a hole, and its final-state part is the rest, which is negative where the hole is better screened. Satellites, multiplets and vibrations are left out.", "method": "Plane-wave PAW DFT in VASP 6.6.1, in r²SCAN, HSE06 and PBEsol, all on that one structure, with a cutoff of 450 eV, real-space projectors, Gaussian smearing of 0.05 eV, a shifted 2×2 mesh, and the Coulomb kernel cut off across the vacuum. The PAW files are H, O, Ti_sv, N_GW and C. Each energy is the difference of two self-consistent total energies, with and without the hole (ΔSCF). The hole is spherical and has no spin, and the rest of the core is frozen. The runs have no spin. The electron leaves the slab. Our own classical correction turns the thin slab, with a hole in every cell, into a thick solid with one hole. It treats the hole as a charge in a layered dielectric (after Komsa and Pasquarello, Phys. Rev. Lett. 110, 095505, 2013), whose permittivity is the slab's own answer to a field in r²SCAN. With a hole the bands' fillings are held, with few or no empty bands, so VASP's warnings of too few bands and of their order are expected. The energy is minimised until a step gains under 3 meV, or for at most 16 steps (twice, if those still gain over 30), in PBEsol from the ground state's orbitals, and then in each other functional from the last one's. That aims at the state which grows out of the ground state, though where the hole pulls an empty level down, electrons can drift into it. HSE06 took one point of that mesh, plus r²SCAN's change from there to the whole mesh. Charges are Bader's, from critic2, and count the hole's own. They're only a rough guide to a shift, since a hole makes its atom's basin swell, and the border between two atoms of one element moves easily. So a species' gain of Bader electrons overstates what the hole draws from the slab, most of all where its atom is bonded to the surface. A bond here is a distance within about 0.4 Å of the sum of two covalent radii.", "scale": "The calculation gives only differences, so each functional is made to match one measured line of each element, which no shift depends on: N 1s at 405.52 eV in NH3 gas (as given by Jana and Herbert, 2023); C 1s at 290.84 eV in CH4 gas (as given by Wang and Chong, 2025); Ti 2p3/2 at 453.8 eV from the Fermi level in titanium (as given by the X-Ray Data Booklet), with HSE06 made to match r²SCAN on TiCl4 gas instead; O 1s at 539.9 eV in H2O gas (as given by Ozaki et al., 2016). ", "known_errors": "Our lab check was on OH, water and small molecules on oxides, half of them on TiO₂. r²SCAN missed 14 measured shifts between two lines of one element in one sample by 0.30 eV on average, or 11% of their mean size (HSE06 by 0.31 eV and PBEsol by 0.29 eV), and by 1.1 at most, and had the right sign in 14 of the 14 of 0.2 eV or more. It missed 4 distances between lines of unlike elements by 0.34 eV on average, or 0.16% (HSE06 by 0.26 eV and PBEsol by 0.53 eV), and by 0.5 at most. That met our own marks. A transition metal's own line in a compound is less sure: r²SCAN missed 6 measured shifts of Ti, Cr, Fe and Co between gases by 0.45 eV on average, or 18% (HSE06 by 0.30 eV). The scale of Ti is set in a metallic crystal, and carries over to other materials less well. On such scales r²SCAN's binding energies of gases were off from measurements by -0.1 to +0.1 eV for Sn, -1.2 to -0.3 eV for Ti, -1.1 to -0.3 eV for Cr, +0.3 to +0.4 eV for Fe and +0.2 to +0.9 eV for Co (at most 0.3%), and no other element was tested. A distance between such a line and another element's has that error too, and shifts between like compounds should be surer. On the molecules by which we chose the PAW files, r²SCAN's shifts differed on average from those of all-electron PySCF, whose whole core relaxes, by 0.04 eV for N (1%; 8 molecules; 0.02 eV in the final-state part alone), 0.05 eV for C (1%; 10 molecules; 0.03 eV in the final-state part alone), 0.09 eV for Ti (3%; 3 molecules; 0.10 eV in the final-state part alone) and 0.03 eV for O (2%; 8 molecules; 0.05 eV in the final-state part alone). In tests on a few insulators and semiconductors, a line moved by 0.03 eV on average and 0.16 at most with the holes twice as far apart, at the same coverage (21 holes, in PBEsol); by 0.03 eV on average and 0.10 at most with a thicker slab (9 holes, in PBEsol); by 0.01 eV on average and 0.08 at most with a finer k-mesh (15 holes, in PBEsol); by 0.03 eV on average and 0.13 at most with a cutoff of 600 eV and exact projectors (9 holes, in r²SCAN). Between our thin slabs of one compound, the distance of the substrate's own lines from each other varies by up to about 0.4 eV (0.7 in SrTiO₃). No shift of a surface species from a free molecule was checked against measurements, and such a one also has the error of the face's vacuum level. The lines are for this coverage, and include the field of the species in the other cells. In three PBEsol tests outside metals, a quarter of the coverage moved a line by 0.14 to 0.37 eV, or 14 to 27% of the species' change to the vacuum level. A line also depends on its structure: bonds 0.02 Å shorter moved one molecule's Hf 4f by 0.22 eV.", "substrate": {"about": "Its own lines are of a hole on one atom near the clean slab's middle, which is only 5 Å under its outermost atoms, moved by their initial-state shifts to the mean of that element's atoms there.", "binding_energy_eV": {"Ti 2p3/2": {"r²SCAN": 463.5, "HSE06": 463.84, "PBEsol": 463.03}, "O 1s": {"r²SCAN": 535.65, "HSE06": 535.76, "PBEsol": 535.69}}, "standard_deviation_of_those_atoms'_levels_in_r²SCAN_eV": {"Ti": 0.06, "O": 0.12}, "electronic_permittivity_in_the_slab's_middle_in_r²SCAN": 5.7, "change_of_the_vacuum_level_from_the_clean_face's_in_r²SCAN_eV": -0.55}, "lines": [{"line": "N 1s", "atom": "N1", "which_is": "N in aniline, bonded to 2 H and C, and to Ti of the surface", "atoms_like_it_with_itself": 1, "bond_lengths_ang": {"H": [1.01, 1.01], "C": [1.43], "surface Ti": [2.3]}, "height_over_the_clean_face's_outermost_heavy_atom_ang": 0.7, "binding_energy_eV": {"r²SCAN": 405.66, "HSE06": 405.75, "PBEsol": 405.61}, "shifts": [{"from": "free aniline's N bonded to 2 H and C", "eV": {"r²SCAN": 0.37, "HSE06": 0.48, "PBEsol": 0.3}, "initial-state_part_in_r²SCAN_eV": 1.91, "final-state_part_in_r²SCAN_eV": -1.54}], "in_r²SCAN": {"bader_charge_without_and_with_the_hole_e": [-1.25, -1.34], "species'_gain_of_bader_electrons_with_the_hole": 0.18, "correction_for_the_hole's_images_already_included_eV": 2.71}}, {"line": "C 1s", "atom": "C2", "which_is": "C in aniline, bonded to 2 C and N", "atoms_like_it_with_itself": 1, "bond_lengths_ang": {"C": [1.39, 1.39], "N": [1.43]}, "height_over_the_clean_face's_outermost_heavy_atom_ang": 1.3, "binding_energy_eV": {"r²SCAN": 291.31, "HSE06": 291.39, "PBEsol": 291.31}, "shifts": [{"from": "free aniline's C bonded to N and 2 C", "eV": {"r²SCAN": -0.03, "HSE06": -0.01, "PBEsol": -0.09}, "initial-state_part_in_r²SCAN_eV": 1.22, "final-state_part_in_r²SCAN_eV": -1.25}], "in_r²SCAN": {"bader_charge_without_and_with_the_hole_e": [0.23, -0.88], "species'_gain_of_bader_electrons_with_the_hole": 0.13, "correction_for_the_hole's_images_already_included_eV": 2.86}}, {"line": "C 1s", "atom": "C3", "which_is": "C in aniline, bonded to H and 2 C", "atoms_like_it_with_itself": 5, "bond_lengths_ang": {"H": [1.08], "C": [1.39, 1.39]}, "height_over_the_clean_face's_outermost_heavy_atom_ang": 1.4, "binding_energy_eV": {"r²SCAN": 289.91, "HSE06": 290.0, "PBEsol": 289.93}, "shifts": [{"from": "free aniline's C bonded to H and 2 C (the one at 289.86 eV in r²SCAN, 1.39 and 1.40 Å from its heavy neighbours)", "eV": {"r²SCAN": 0.05, "HSE06": 0.08, "PBEsol": -0.03}, "initial-state_part_in_r²SCAN_eV": 1.2, "final-state_part_in_r²SCAN_eV": -1.15}], "in_r²SCAN": {"bader_charge_without_and_with_the_hole_e": [-0.11, -1.25], "species'_gain_of_bader_electrons_with_the_hole": 0.12, "range_of_the_like_atoms'_initial-state_shifts_from_this_one_eV": [-0.1, 0.06], "correction_for_the_hole's_images_already_included_eV": 2.84}}, {"line": "Ti 2p3/2", "atom": "Ti4", "which_is": "surface Ti bonded to 5 O, and to N of the species", "atoms_like_it_with_itself": 1, "bond_lengths_ang": {"O": [1.83, 1.87, 1.91, 1.95, 2.0], "species N": [2.3]}, "height_over_the_clean_face's_outermost_heavy_atom_ang": -1.6, "doubt": "Its energy was slow to settle, probably as electrons drifted into a level that the hole pulls down. So every functional's value may include some or all of that transfer, and a measured line may be split, or lie higher. ", "binding_energy_eV": {"r²SCAN": 463.25, "HSE06": 463.53, "PBEsol": 462.85}, "shifts": [{"from": "the substrate's own line", "eV": {"r²SCAN": -0.25, "HSE06": -0.31, "PBEsol": -0.18}, "initial-state_part_in_r²SCAN_eV": -0.24, "final-state_part_in_r²SCAN_eV": -0.01}], "in_r²SCAN": {"bader_charge_without_and_with_the_hole_e": [2.31, 2.08], "correction_for_the_hole's_images_already_included_eV": 2.49}}], "agreement_of_the_functionals": {"shifts_whose_sign_they_agree_on": 2, "shifts_whose_sign_they_disagree_on": 0, "other_shifts_within_0.1_eV_of_zero_in_one_or_more": 2, "their_mean_span": "0.12 eV, or 69% of the shifts' mean size"}, "clean_face's_top_atoms'_binding_energies_in_r²SCAN_eV": ["Ti bonded to 5 O, 1.7 Å deep: 463.21"], "structure": {"about": "In Å, with z along the outward normal. The atoms with lines are numbered, and the rest of the species and the slab's nearest atoms follow.", "cell_ang": [[11.325, 0.0, 0.0], [0.0, 11.325, 0.0], [0.0, 0.0, 24.0]], "atoms": ["N1 0.00 0.00 0.00", "C2 -1.22 0.33 0.67", "C3 -2.24 -0.61 0.76", "Ti4 -0.54 -0.10 -2.23", "C -3.47 -0.24 1.30", "C -3.68 1.05 1.75", "C -2.65 1.99 1.67", "C -1.42 1.63 1.13", "H 0.34 -0.92 0.24", "H 0.72 0.70 0.16", "H -2.09 -1.62 0.39", "H -4.26 -0.98 1.36", "H -4.64 1.34 2.15", "H -2.81 3.00 2.03", "H -0.62 2.36 1.06", "O -0.68 -1.84 -1.69", "O -0.62 1.73 -1.83", "O 1.31 -0.11 -2.67", "O -2.43 -0.07 -2.70", "O -0.56 -0.10 -4.23", "H -1.60 4.26 -0.19", "O -0.75 4.35 -0.63", "O -4.34 -1.74 -1.61", "Ti 1.29 -0.07 -4.64", "Ti -2.41 -0.08 -4.65", "O 3.12 1.58 -1.55", "Ti -0.56 -3.52 -2.22", "O -4.29 1.59 -1.60", "Ti -0.57 3.41 -2.25", "O 3.24 -1.72 -1.58", "O -4.64 4.34 -0.76"]}, "run_times": ["the ground state of a slab in VASP, in PBEsol and then r²SCAN, with its answer to a field (140 atoms): 2,166 s on 16 vCPUs (AMD EPYC).", "the ground state of a slab in VASP, in PBEsol and then r²SCAN and then HSE06 (140 atoms): 3,617 s on 16 vCPUs (AMD EPYC).", "a core hole of a slab in VASP, in PBEsol and then r²SCAN, 4 runs (140 atoms): 539 to 1,089 s each on 16 vCPUs (AMD EPYC).", "a core hole of a slab in VASP, in PBEsol and then r²SCAN and then HSE06, 4 runs (140 atoms): 1,821 to 2,611 s each on 16 vCPUs (AMD EPYC, Intel Xeon)."]}